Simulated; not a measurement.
{"formula": "HfNb2Pd", "space_group": "P4mm", "property": "Bader charges", "method": {"name": "r²SCAN, with Bader's analysis of the density", "program": "our DFT code", "known_error": "In our tests on over 100 crystals, our DFT code's and VASP's mean charges of an element differed by 0.01 e in the median, and by about 0.3 e at most, in perchlorates, where our DFT code's match a calculation with all the electrons."}, "notes": ["Sites are numbered by element in the order of the structure's list, and are given only where an element's atoms differ by 0.05 e or more.", "A Bader charge is not an oxidation state: in a salt it's usually smaller, and in an alloy it also counts how the atoms share the space.", "Our own script averages the atoms' charges, and gives any maximum of the density on a bond between two like atoms of a non-metal or metalloid to those atoms.", "Electrons between the atoms, as in an electride, count as an atom's unless the density has a maximum there.", "The values leave out spin–orbit coupling."], "structure": {"cell": {"a": 3.338, "c": 6.485}, "sites": [["Hf", "1a", 0, 0, 0], ["Nb", "1a", 0, 0, 0.4922], ["Nb", "1b", 0.5, 0.5, 0.2659], ["Pd", "1b", 0.5, 0.5, 0.753]], "relaxed_in": "r²SCAN", "starting_structure": "a calculated one from the Alexandria database"}, "values": {"mean_charges_e": {"Hf": 1.1, "Nb": 0.11, "Pd": -1.32}, "charges_of_unlike_sites_e": {"Nb1": 0.43, "Nb2": -0.21}, "mean_basin_volumes_Å3": {"Hf": 15.5, "Nb": 17.8, "Pd": 21.3}}, "ground_state": {"method": "r²SCAN", "program": "our DFT code", "energy_above_hull_meV_per_atom": 103, "magnetic_order": "none"}, "run_times": {"this_property": ["Our DFT code, r²SCAN single point with Bader charges (4 atoms, 2,744 k-points): 58 s on 4 vCPUs (Intel Xeon)."]}}